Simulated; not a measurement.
{"defect": "a vacancy of O", "place": "3.2 Å into the amorphous SiO₂ from interface 2, monolayer MoS₂ over amorphous SiO₂", "stack": "amorphous SiO₂ on monolayer MoS₂", "series": ["the O vacancy in a stack of amorphous SiO₂ on monolayer MoS₂, by its depth at interface 2, monolayer MoS₂ over amorphous SiO₂"], "model": "The clean cell has 183 atoms and is 12.7 × 11.0 Å in the plane. It repeats 6 Å of monolayer MoS₂ and 16 Å of amorphous SiO₂, with no vacuum. The periodic stack alternates unstrained monolayer MoS₂ with amorphous SiO₂, whose outermost O atoms are 14 Å apart, across van der Waals gaps. The oxide's faces have 2.9 hydroxyl groups per nm². The oxide was melted and quenched alone, between flat walls, on the learned potential NEP89, and then annealed on the learned potential PET-MAD, while a restraint kept the film from polarising along the normal. This one was chosen from 8 that r²SCAN+rVV10 relaxed, by their energies, gaps, built-in fields and odd coordinations. r²SCAN+rVV10 aged it by keeping whichever of 84 local disturbances lowered it, and relaxed its atoms and its period. It is one model of many possible local structures.", "method": "Plane-wave PAW DFT in our DFT code, with waves that fade out about a cutoff of 510 eV and end at 561, the one k-point (¼, ¼, ¼) and 0.01 eV of Gaussian smearing. The meta-GGA r²SCAN and the screened hybrid HSE06 each relaxed all the atoms, at a fixed lattice. In this stack r²SCAN has rVV10 and HSE06 has D3(BJ), and the others have no dispersion. In the model that corrects for periodic images, the sheet has its bulk crystal's permittivities over one layer's spacing, and a further 0.6 Å of vacuum, with smoothed edges, parts it from the insulator on each side. That width was fitted to the far atoms' potentials in 58 charged states of such stacks with glasses, and in five with h-BN. The learned potential PET-MAD, which knows no charge, relaxed 48 starts near this site and proposed 16 forms. Rough neutral single points, and then the relaxed states' orbitals, suggested which charges could be stable with the Fermi level between about -1.6 and 3.7 eV on HSE06's scale below. No charge past ±4 was tried, nor past ±2 in a cell that differs from the clean one only by an O atom or an added H. r²SCAN relaxed the likeliest forms, and some that were built by rule, with the charge +2, +1 or 0. In each charge that it held, it also relaxed any new form among the lowest two that another learned potential found from those forms and 32 or more distortions. That search had two rounds, whose starts and forms are counted together, repeats included. The second had more and other distortions, and handed up to twice as many forms to r²SCAN. HSE06 relaxed the lowest of them and further starts, with the charge +2, +1 or 0. Each charge's lowest state was then solved again, in every functional, with a free spin and a search for lower electronic states. A charge counts only if it stays at the defect. Its periodic images are removed by this study's own solution of Komsa and Pasquarello's model, with a Gaussian charge and a fitted dipole between layers of calculated permittivity, lined up at the far atoms. As a check, HSE06 relaxed each state again in a cell of twice the area, without that search. A layer's band edges are calculated apart, in the same functional on a k-mesh, and lined up by the potential at its inner atoms. They are the bulk material's, and lack a thin layer's confinement, though a monolayer's are those of the lone sheet. A crystal's have r²SCAN's shift from spin–orbit coupling, which nothing else has, and a glass's lie in the tails of its bands. No energy has vibrations or temperature.", "known_errors": "Against 10 measured levels of dangling bonds at Si and SiC under SiO₂, HSE06 was 0.58 eV off on average (28% of the gap). That failed our check, as it did no better between like cases than predicting no change. On Si its +1/0 levels were on average 0.31 eV too low (28%), and its 0/−1 levels 0.13 eV too high (12%). On SiC those of a C adatom over a second-layer C, which may not be the measured centre, were 2.01 eV too high (62%). Against 46 measured levels of main-group defects in bulk crystals, placed in the middle of such stacks' channels, HSE06 gave a value for 43, and was 0.13 eV off on average (7% of the gap). That missed our marks, but beat predicting no change between like cases. Against 24 measured levels of transition metals placed likewise, HSE06 was 0.18 eV off on average (13% of the gap). That passed our check. Against 9 measured levels in insulators, which are less surely assigned, HSE06 gave a value for 7, and was 0.54 eV off on average (8% of the insulator's calculated gap), mostly too low. That missed our marks, but beat predicting no change between like cases. Against 36 measured valence offsets at insulators, HSE06 was 0.73 eV off on average (36% of their size), mostly too low. That missed our marks, but beat predicting no change between like cases. HSE06's isotropic hyperfine couplings were a median of 22% from 9 measured ones. That missed our marks, but beat predicting no change between like cases. This stack's HSE06 barrier for holes from MoS₂ into amorphous SiO₂, as a mean over its interfaces, is 1.17 eV (30%) under one laboratory's measurement. A 4×4 k-mesh moved r²SCAN's formation energies of seven defects by up to 0.03 eV (about 1%) in a stack on Si that is 12 Å wide, and a Si vacancy's by 0.18 eV (about 5%) in one of 11 Å. The search for forms had one round unless the method says two, and it can miss a lower one, above all in a glass. After one round, a harder search put some charge over 0.1 eV lower in r²SCAN in 18 of 70 random defects, by 0.55 eV on average (19% of those formation energies) and up to 1.3. After two, a third round did so in 8 of 50 others, by 0.47 eV on average (23% of those formation energies) and up to 1.0. A state with fewer than two unpaired electrons had our DFT code's light search for lower electronic states, and its standard one lowered none of 180 such states. In 139 defects, VASP's r²SCAN levels on the same structures differed by 0.02 eV on average (0.8% of the first layer's HSE06 gap).", "notes": ["In charge +2 the atoms ended in different forms in HSE06 and r²SCAN, so part of their difference is one of structure.", "A cell of twice the area moves HSE06's energy of charge +2 by +0.16 eV, so the values aren't converged to better than that.", "The defect may have further levels in its own layer's wider gap, since a charge whose orbital lies in the bands of monolayer MoS₂ can't be kept on it here.", "At a level outside the gap of monolayer MoS₂, one of the two charges would in time give its carrier to those bands. It stays at the defect here, since this thin cell's gap is wider or its own atoms hold it."], "conventions": "Edges, levels and orbitals count from each functional's own valence edge of monolayer MoS₂, where that layer comes nearest to the defect. A formation energy has the Fermi level there, and exchanges atoms with O₂ molecules. Atoms keep their numbers in the clean stack. The near atoms' places count from the defect's centre, with z across the layers. Each is at its periodic image nearest that, so a bond may cross the cell's edge. An IAO charge is an atom's charge in our DFT code's intrinsic atomic orbitals. A distortion leaves out any shift of the whole sheet against the film.", "the_site_in_the_clean_stack_in_HSE06": {"atoms": [{"atom": "O139", "bonds_angstrom": ["Si 1.627", "Si 1.633"], "bond_angles_degrees": [122.8], "iao_charge": -0.92}], "distances_between_its_neighbours_angstrom": [2.86]}, "band_edges_eV": {"HSE06": {"monolayer MoS₂": {"valence": 0.0, "conduction": 2.12}, "amorphous SiO₂": {"valence": -2.76, "conduction": 4.72}}, "HISS": {"monolayer MoS₂": {"valence": 0.0, "conduction": 2.14}, "amorphous SiO₂": {"valence": -3.39, "conduction": 5.16}}, "TASK": {"monolayer MoS₂": {"valence": 0.0, "conduction": 1.76}, "amorphous SiO₂": {"valence": -2.38, "conduction": 6.12}}, "r²SCAN": {"monolayer MoS₂": {"valence": 0.0, "conduction": 1.73}, "amorphous SiO₂": {"valence": -2.13, "conduction": 4.11}}}, "lowest held charges as the Fermi level rises through the gap of monolayer MoS₂": {"HSE06": ["0"], "HISS": ["0"], "TASK": ["0"], "r²SCAN": ["0"]}, "charge_transition_levels": [{"charges": "+2/+1", "eV": {"HSE06": -0.15, "HISS": -0.06, "TASK": -0.12, "r²SCAN": -0.49}, "against monolayer MoS₂": {"under the valence edge": ["HSE06", "HISS", "TASK", "r²SCAN"]}, "in_HSE06": {"both_charges_can_be_the_lowest": false, "mass_weighted_distortion_angstrom_root_u": 16.4, "note": "The two charges differ in their bonds, so the distortion and any relaxation energy include that rebonding, which may have a barrier.", "from the edges of monolayer MoS₂, eV": {"over_valence": -0.15, "under_conduction": 2.27}, "from the edges of amorphous SiO₂, eV": {"over_valence": 2.61, "under_conduction": 4.86}, "eV in a cell of twice the area": -0.31}}, {"charges": "+2/0", "eV": {"HSE06": -0.58, "HISS": -0.51, "TASK": -0.68, "r²SCAN": -0.79}, "against monolayer MoS₂": {"under the valence edge": ["HSE06", "HISS", "TASK", "r²SCAN"]}, "in_HSE06": {"both_charges_can_be_the_lowest": true, "mass_weighted_distortion_angstrom_root_u": 17.1, "note": "The two charges differ in their bonds, so the distortion and any relaxation energy include that rebonding, which may have a barrier.", "from the edges of monolayer MoS₂, eV": {"over_valence": -0.58, "under_conduction": 2.7}, "from the edges of amorphous SiO₂, eV": {"over_valence": 2.18, "under_conduction": 5.29}, "eV in a cell of twice the area": -0.67}}, {"charges": "+1/0", "eV": {"HSE06": -1.0, "HISS": -0.96, "TASK": -1.24, "r²SCAN": -1.1}, "against monolayer MoS₂": {"under the valence edge": ["HSE06", "HISS", "TASK", "r²SCAN"]}, "in_HSE06": {"both_charges_can_be_the_lowest": false, "note": "The two charges differ in their bonds, so the distortion and any relaxation energy include that rebonding, which may have a barrier.", "from the edges of monolayer MoS₂, eV": {"over_valence": -1.0, "under_conduction": 3.12}, "from the edges of amorphous SiO₂, eV": {"over_valence": 1.75, "under_conduction": 5.72}, "at the fixed atoms of charge +1": {"vertical_level_eV": 1.27, "relaxation_energy_eV": 2.27}, "eV in a cell of twice the area": -1.02}}], "U = E(q+1) + E(q−1) − 2E(q), in eV, by q": {"+1": {"HSE06": -0.85, "HISS": -0.9, "TASK": -1.13, "r²SCAN": -0.62}}, "charge_states": [{"charge": "+2", "formation_energy_eV": {"HSE06": 6.95, "HISS": 7.06, "r²SCAN": 7.5}, "in_HSE06": {"net_spin_moment_mu_B": 0, "atoms": [{"atom": "Si79", "bonds_angstrom": {"O174": 1.548, "O157": 1.55, "O150": 1.556}, "bond_angles_degrees": [117.6, 120.3, 121.9], "iao_charge": 1.94, "iao_charge_in_the_clean_stack": 1.85}, {"atom": "Si58", "bonds_angstrom": {"O162": 1.585, "O131": 1.591, "O105": 1.629, "O125": 1.88}, "bond_angles_degrees": [82.6, 106.2, 110.3, 111.3, 119.3, 123.6], "iao_charge": 1.85, "iao_charge_in_the_clean_stack": 1.85}], "distances_across_the_defect_angstrom": {"Si79–Si58": 4.45}, "new_bonds_angstrom": {"Si58–O125": 1.88}, "largest_move_of_a_host_atom_angstrom": {"within 5 Å": 1.62, "beyond": 1.65}, "localised_orbitals": [{"eV": 1.97, "spin": "both", "filling": 0.0, "share_on_the_near_atoms": 0.86, "largest_shares": {"Si79": 0.42, "O150": 0.12, "O157": 0.11, "O174": 0.11}}], "included_correction_for_periodic_images_eV": 0.82, "near_atoms_angstrom": {"Si79": [0.06, 1.42, -1.49], "O174": [0.74, 0.27, -2.28], "O157": [-1.48, 1.44, -1.31], "O131": [-1.02, -1.77, -1.38], "O150": [0.89, 2.54, -0.81], "Si58": [-0.56, -2.82, -0.28], "O162": [1.01, -2.96, -0.27], "O133": [2.04, -1.82, 1.73], "O105": [-1.47, -2.69, 1.07], "Si70": [2.49, -2.79, 0.53], "Si62": [-2.16, -1.79, -2.57], "Si85": [-2.64, 2.59, -1.04], "Si61": [1.86, -0.05, -3.47], "Si81": [2.36, 3.28, -1.02], "O107": [3.31, 0.05, -2.81], "O140": [-3.59, -1.74, -1.8], "O125": [-1.62, -4.35, -0.55], "Si69": [-2.62, -3.82, 0.8]}}, "change of HSE06's formation energy in a cell of twice the area, eV": 0.16, "higher_forms_without_the_electronic_search": {"r²SCAN": [{"eV_higher": 0.03, "net_spin_moment_mu_B": 0, "new_bonds_angstrom": {"Si58–O125": 1.89}}]}}, {"charge": "+1", "formation_energy_eV": {"HSE06": 6.8, "HISS": 7.0, "r²SCAN": 7.01}, "in_HSE06": {"net_spin_moment_mu_B": 1, "atoms": [{"atom": "Si79", "bonds_angstrom": {"O174": 1.575, "O157": 1.58, "O150": 1.598}, "bond_angles_degrees": [112.8, 113.8, 116.8], "iao_charge": 1.62, "iao_charge_in_the_clean_stack": 1.85}, {"atom": "Si58", "bonds_angstrom": {"O131": 1.576, "O162": 1.584, "O105": 1.595}, "bond_angles_degrees": [109.5, 115.3, 122.7], "iao_charge": 1.65, "iao_charge_in_the_clean_stack": 1.85}], "distances_across_the_defect_angstrom": {"Si79–Si58": 2.97}, "largest_move_of_a_host_atom_angstrom": {"within 5 Å": 0.37, "beyond": 0.54}, "hirshfeld_spins": {"Si79": 0.35, "Si58": 0.3, "O131": 0.06, "O162": 0.06}, "hyperfine_couplings_MHz": [{"atom": "Si79", "isotope": "Si-29", "isotropic": -339.1, "principal_values": [-390.6, -313.7, -312.9]}, {"atom": "Si58", "isotope": "Si-29", "isotropic": -243.6, "principal_values": [-282.9, -224.5, -223.5]}, {"atom": "O157", "isotope": "O-17", "isotropic": -62.1, "principal_values": [-79.2, -53.9, -53.3]}, {"atom": "O162", "isotope": "O-17", "isotropic": -55.5, "principal_values": [-74.8, -46.2, -45.5]}], "localised_orbitals": [{"eV": -2.31, "spin": "up", "filling": 1.0, "share_on_the_near_atoms": 0.71, "largest_shares": {"Si79": 0.22, "Si58": 0.19, "O162": 0.06, "O131": 0.06}}, {"eV": 0.41, "spin": "down", "filling": 0.0, "share_on_the_near_atoms": 0.96, "largest_shares": {"Si79": 0.32, "Si58": 0.29, "O162": 0.07, "O157": 0.06}}], "included_correction_for_periodic_images_eV": 0.23, "near_atoms_angstrom": {"Si58": [-0.16, -1.68, -0.37], "Si79": [-0.08, 1.15, -1.29], "O162": [1.41, -1.84, -0.27], "O157": [-1.65, 1.29, -1.27], "O131": [-0.75, -1.72, -1.84], "O150": [0.77, 2.42, -0.84], "O174": [0.49, 0.47, -2.6], "O105": [-1.17, -2.4, 0.63], "Si70": [2.73, -2.41, 0.58], "O133": [2.39, -1.93, 2.06], "Si85": [-2.88, 2.36, -1.12], "Si61": [1.76, 0.01, -3.49], "Si62": [-2.06, -1.82, -2.81], "O107": [3.05, 0.03, -2.53], "Si81": [2.11, 3.32, -1.16], "O140": [-3.4, -1.6, -1.93], "Si69": [-2.4, -3.53, 0.63]}}, "change of HSE06's formation energy in a cell of twice the area, eV": 0.0, "higher_forms_without_the_electronic_search": {"r²SCAN": [{"eV_higher": 0.37, "net_spin_moment_mu_B": 1}, {"eV_higher": 0.54, "net_spin_moment_mu_B": 1, "new_bonds_angstrom": {"Si58–O125": 1.9}}]}}, {"charge": "0", "formation_energy_eV": {"HSE06": 5.79, "HISS": 6.04, "r²SCAN": 5.91}, "in_HSE06": {"net_spin_moment_mu_B": 0, "atoms": [{"atom": "Si79", "bonds_angstrom": {"O157": 1.614, "O174": 1.624, "O150": 1.645, "Si58": 2.401}, "bond_angles_degrees": [92.8, 104.2, 104.3, 107.8, 109.1, 135.2], "iao_charge": 1.4, "iao_charge_in_the_clean_stack": 1.85}, {"atom": "Si58", "bonds_angstrom": {"O131": 1.625, "O162": 1.627, "O105": 1.648, "Si79": 2.401}, "bond_angles_degrees": [90.7, 100.9, 108.2, 108.7, 114.0, 129.4], "iao_charge": 1.41, "iao_charge_in_the_clean_stack": 1.85}], "distances_across_the_defect_angstrom": {"Si79–Si58": 2.4}, "new_bonds_angstrom": {"Si58–Si79": 2.4}, "largest_move_of_a_host_atom_angstrom": {"within 5 Å": 0.31, "beyond": 0.42}, "localised_orbitals": [{"eV": -1.73, "spin": "both", "filling": 1.0, "share_on_the_near_atoms": 0.67, "largest_shares": {"Si79": 0.18, "Si58": 0.17, "O131": 0.07, "O162": 0.07}}], "included_correction_for_periodic_images_eV": 0.0, "near_atoms_angstrom": {"Si79": [-0.08, 0.88, -1.09], "Si58": [-0.13, -1.42, -0.43], "O157": [-1.64, 1.3, -1.18], "O162": [1.41, -1.96, -0.34], "O150": [0.81, 2.2, -0.68], "O105": [-1.17, -2.2, 0.59], "O174": [0.42, 0.52, -2.6], "O131": [-0.74, -1.85, -1.87], "O133": [2.4, -1.87, 2.0], "Si70": [2.67, -2.48, 0.54], "Si61": [1.67, 0.03, -3.45], "Si85": [-2.8, 2.4, -1.05], "O107": [3.0, 0.05, -2.53], "Si81": [2.04, 3.18, -1.05], "Si62": [-2.04, -1.84, -2.81], "Si69": [-2.3, -3.37, 0.6], "O140": [-3.42, -1.6, -1.96]}}, "change of HSE06's formation energy in a cell of twice the area, eV": -0.02}], "to_add_to_HSE06's_formation_energies_eV": {"with O from amorphous SiO₂ that is in equilibrium with the element Si": -4.3}, "agreement_of_the_functionals": {"formation_energies_of_one_sign": "3 of 3"}, "run_times": ["r²SCAN relaxation in our DFT code, 12 runs (182 to 183 atoms): 63 to 543 s each on 16 vCPUs (AMD EPYC, Intel Xeon).", "search of the defect's forms with the learned potential PET-MAD, 2 runs (182 atoms): 248 to 276 s each on 16 vCPUs (AMD EPYC).", "r²SCAN single point with a search for lower states in our DFT code (183 atoms): 199 s on 16 vCPUs (AMD EPYC).", "r²SCAN rough single points on the proposed forms in our DFT code, 3 runs (182 atoms): 105 to 177 s each on 16 vCPUs (AMD EPYC 9755, Intel Xeon).", "relaxations with a learned potential, and not DFT, 6 runs (182 atoms): 5 to 14 s each on one shared H100.", "r²SCAN single point with a search for lower states in our DFT code, 3 runs (182 atoms): 14 to 18 s each on one H100.", "r²SCAN relaxation in our DFT code, 5 runs (182 to 183 atoms): 14 to 25 s each on one H100.", "HSE06 relaxation in our DFT code (183 atoms): 453 s on 16 vCPUs (AMD EPYC).", "HSE06 single point with a search for lower states in our DFT code (183 atoms): 909 s on 16 vCPUs (AMD EPYC).", "HSE06 relaxation in our DFT code, 7 runs (182 to 365 atoms): 15 to 95 s each on one H100.", "HSE06 single point with a search for lower states in our DFT code, 4 runs (182 atoms): 31 to 38 s each on one H100.", "HISS single point with a search for lower states in our DFT code, 3 runs (182 atoms): 49 to 56 s each on one H100.", "HISS single point with a search for lower states in our DFT code (183 atoms): 1,029 s on 16 vCPUs (AMD EPYC).", "TASK single point with a search for lower states in our DFT code, 3 runs (182 atoms): 12 to 18 s each on one H100.", "TASK single point with a search for lower states in our DFT code (183 atoms): 193 s on 16 vCPUs (AMD EPYC).", "HSE06 relaxation in our DFT code (366 atoms): 61 s on one H200."]}